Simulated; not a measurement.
{"formula": "PbEr2Se4", "space_group": "Pnma", "property": "electric field gradients and quadrupole couplings", "method": {"name": "r²SCAN+rVV10", "program": "our DFT code", "known_error": "In our tests on 74 crystals, 83 quadrupole couplings of various elements lay typically 10% from the measured ones, and within 25% four times in five, though small ones can be far off."}, "notes": ["The gradients are for atoms at rest. Vzz is the tensor's principal value of largest size. A site's number counts its element's sites in the structure's order.", "Spin–orbit coupling is left out, which can move the gradients at and beside Pb. In our tests it moved some heavy elements' by next to nothing, and Bi's in Bi₂Se₃ by over half.", "We haven't compared a gradient at Pb with measurement, so the known error doesn't cover it.", "The remaining notes are on the crystal's structure and ground state.", "Er is calculated as trivalent, with its 4f electrons held in the core, so their moment and levels are left out. Its PAW file is pslibrary's, regenerated with an added f projector that was set by agreement with VASP.", "The gap in r²SCAN+rVV10 is usually too narrow, but the 4f levels that are left out, above all Pr's and Tb's, can really lie inside a wide gap, and make the real one narrower still.", "With spin–orbit coupling a gap in r²SCAN+rVV10 is usually too narrow, so it needn't be nearer the real one than the gap without.", "The ground state's values with spin–orbit coupling are our DFT code's without it, plus the changes that VASP finds in r²SCAN, since our DFT code can't add it with our PAW files that hold 4f electrons in the core."], "caution": "Some of these results are doubtful; see the notes after them.", "values": {"sites": {"Pb": {"Vzz_1e21_V_per_m2": -5.84, "asymmetry": 0.55, "Vzz_axis": "at 18° to its shortest bond (to Se)"}, "Er1": {"Vzz_1e21_V_per_m2": null}, "Er2": {"Vzz_1e21_V_per_m2": null}, "Se1": {"Vzz_1e21_V_per_m2": -5.01, "asymmetry": 0.4}, "Se2": {"Vzz_1e21_V_per_m2": -7.41, "asymmetry": 0.61}, "Se3": {"Vzz_1e21_V_per_m2": -7.52, "asymmetry": 0.39}, "Se4": {"Vzz_1e21_V_per_m2": 10.2, "asymmetry": 0.51}}}, "structure": {"cell": {"a": 12.437, "b": 4.065, "c": 14.839}, "sites": [["Pb", "4c", 0.2216, 0.25, 0.1682], ["Er", "4c", 0.0588, 0.25, 0.3921], ["Er", "4c", 0.0826, 0.25, 0.9019], ["Se", "4c", 0.0917, 0.25, 0.5775], ["Se", "4c", 0.2936, 0.25, 0.8306], ["Se", "4c", 0.3707, 0.25, 0.5285], ["Se", "4c", 0.4812, 0.25, 0.2867]], "relaxed_in": "r²SCAN+rVV10", "starting_structure": "a calculated one from the Materials Project"}, "ground_state": {"method": "r²SCAN+rVV10", "program": "our DFT code", "energy_above_hull_meV_per_atom": 8, "magnetic_order_without_4f_moments": "none"}, "notes_on_the_results": {"notes": ["In 10²¹ V/m², Vzz comes out as +4.63 (asymmetry 0.96) at Er1 and +0.73 (asymmetry 0.49) at Er2. That isn't given as a value, since the 4f electrons are frozen as a round shell, which leaves out their own gradient.", "By Löwdin's projections, Pb's p orbital along the axis of Vzz holds 0.50 electrons, and the two across it 0.47 each on average. These counts move charge from anions to cations, so they compare only between sites with like neighbours, and to about 0.03 electron. In our tests an imbalance of under 0.2 electron followed the gradient poorly.", "Where the asymmetry is near 1, Vzz's sign and axis say little.", "The remaining notes are on the crystal's structure and ground state.", "Learned potentials relaxed some other structures of this formula and put them higher, and DFT didn't calculate them, so one may still be lower.", "The ground state's band edges weren't searched for again with spin–orbit coupling, so its gap with that may be too wide."]}, "run_times": {"this_property": ["Our DFT code, r²SCAN+rVV10 single point with electric field gradients (28 atoms, 81 k-points): 35 s on 16 vCPUs (AMD EPYC).", "Our DFT code, r²SCAN+rVV10 single point (28 atoms, 81 k-points): 60 s on 16 vCPUs (AMD EPYC).", "Together these used 25 vCPU-minutes."]}}